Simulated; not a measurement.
{"formula": "Li2AgHgF8", "space_group": "P-1", "property": "a calculation that gave no result", "of": {"calculation": "a fit to the energies of spin orders", "settings": {"transition": "Néel"}}, "method": {"name": "a fit to the energies of spin orders, for the crystal as relaxed in r²SCAN", "program": "The DFT code for the ground state"}, "notes": ["The remaining notes are on the crystal's structure and ground state.", "The crystal's structure is within 0.1 Å of space group C2/m.", "r²SCAN can choose the wrong magnetic order, or give one to a crystal that really has none."], "structure": {"cell": {"a": 4.64, "b": 4.649, "c": 7.078, "alpha": 84.74, "beta": 85.05, "gamma": 88.45}, "sites": [["Li", "2i", 0.5003, 0.505, 0.253], ["Ag", "1a", 0, 0, 0], ["Hg", "1b", 0, 0, 0.5], ["F", "2i", 0.2037, 0.2049, 0.779], ["F", "2i", 0.2166, 0.2167, 0.2672], ["F", "2i", 0.2988, 0.7028, 0.0011], ["F", "2i", 0.3165, 0.6831, 0.4994]], "relaxed_in": "r²SCAN", "starting_structure": "a calculated one from the Alexandria database"}, "ground_state": {"method": "r²SCAN", "program": "dft", "energy_above_hull_meV_per_atom": 16, "magnetic_order": "antiferromagnetic"}, "notes_on_the_results": {"notes": ["The calculation in r²SCAN gave no ordering temperature. The couplings were to be fitted to the energies of collinear orders. 14 runs were made, in cells of up to 24 atoms, of which 1 is left out, for moments that changed their sizes or directions. The k-meshes have 64 to 80 points. That leaves too few to fix the couplings, so there are no values. Spins that turn over or change size with their order don't follow a Heisenberg model.", "The remaining notes are on the crystal's structure and ground state.", "At its size, the gap in r²SCAN is typically 20 to 40% too narrow, by our tests, and can be under half the real one."]}, "run_times": {"this_calculation": ["r²SCAN single point, 14 runs (24 atoms, spin-polarised): from 8 s to 31 s (both of those: 64 k-points) on 16 vCPUs, summing to 4.8 min."]}}